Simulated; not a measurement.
{"formula": "Sc4SnO", "space_group": "C2/c", "property": "Bader charges", "method": {"name": "r²SCAN, with Bader's analysis of the density", "program": "our DFT code", "known_error": "In our tests on over 100 crystals, our DFT code's and VASP's mean charges of an element differed by 0.01 e in the median, and by about 0.3 e at most, in perchlorates, where our DFT code's match a calculation with all the electrons."}, "notes": ["Sites are numbered by element in the order of the structure's list, and are given only where an element's atoms differ by 0.05 e or more.", "A Bader charge is not an oxidation state: in a salt it's usually smaller, and in an alloy it also counts how the atoms share the space.", "Our own script averages the atoms' charges, and gives any maximum of the density on a bond between two like atoms of a non-metal or metalloid to those atoms.", "Electrons between the atoms, as in an electride, count as an atom's unless the density has a maximum there.", "The values leave out spin–orbit coupling."], "values": {"mean_charges_e": {"Sc": 0.86, "Sn": -1.88, "O": -1.56}, "charges_of_unlike_sites_e": {"Sc1": 0.76, "Sc2": 0.96}, "mean_basin_volumes_Å3": {"Sc": 16.7, "Sn": 37.5, "O": 12.1}}, "structure": {"cell": {"a": 14.094, "b": 5.305, "c": 6.479, "beta": 106.29}, "sites": [["Sc", "8f", 0.1058, 0.0536, 0.9286], ["Sc", "8f", 0.1986, 0.4549, 0.688], ["Sn", "4e", 0, 0.4292, 0.25], ["O", "4c", 0.25, 0.25, 0]], "relaxed_in": "r²SCAN", "starting_structure": "a calculated one from the Alexandria database"}, "ground_state": {"method": "r²SCAN", "program": "our DFT code", "energy_above_hull_meV_per_atom": 111, "magnetic_order": "none"}, "run_times": {"this_property": ["Our DFT code, r²SCAN single point with Bader charges (12 atoms, 420 k-points): 16 s on 16 vCPUs (AMD EPYC)."]}}